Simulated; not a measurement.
{"fragment": "Ni(Me-amd)", "formula": "NiC4H9N2", "covered_by": "Si*, 18 in the cell, or 15.6 a nm²", "abbreviations": {"Me-amd": "N,N'-dimethylacetamidinate, C4H9N2"}, "face": "NiSi₂(111)", "about": "Part of a network of reactions for the thermal atomic layer deposition of NiSi2 on itself. The slab was cut from the crystal at rev-vdW-DF2's lattice (a = 5.437 Å), and is 10.9 Å thick, with its lowest 50% of atoms held and Si outermost. In rev-vdW-DF2 it had the lowest surface energy of 18 endings of 9 low-index faces that aren't polar, each in its smallest cell, at chemical potentials midway between those of the film's equilibria with its two neighbouring solids. In rev-vdW-DF2's tests of this slab with Cl, CO and an adatom, a finer k-mesh than the energies' moved an energy of adsorption by up to 0.02 eV (2.5%), a wider cell (where the site was the same) by 0.009 eV (1.1%), and more held layers by 0.01 eV (1.2%), where the percentages are of those energies' mean size.", "method": "Plane-wave PAW DFT in our DFT code. rev-vdW-DF2 made the structures and vibrations, from starts that learned potentials proposed, and r²SCAN+rVV10, optB88-vdW and RPBE are single points on those structures. optB88-vdW is close kin to rev-vdW-DF2, so their agreement shows little. RPBE has no dispersion, so it binds large fragments too weakly, to the slab and to each other. A star marks what is adsorbed. Energies are electronic, with no zero-point energy unless they say so. PET-MAD ran with D3 dispersion. The slab is Ni36Si72, with its lowest 54 atoms held, in a cell of 1.15 nm² by 32.5 Å, with a dipole correction. Its k-mesh is 2×2 shifted for structures and 3×3 shifted for energies, which are extrapolated from a Gaussian smearing of 0.2 eV. Each energy had a search for lower electronic states. rev-vdW-DF2's also tested for a magnet, and the other methods have spin only where it found one. In a bond or a structure the slab's atoms are marked (s) and the layer's (l), and z is from the slab's highest atom under the layer alone. Atoms count as bonded within 1.22 times the sum of their covalent radii plus 0.1 Å, and hollows of different stacking aren't told apart. Wavenumbers are with the slab held still, so by the reduced mass the stretch of a bond to one of its atoms is too low, by up to about half where that atom is much the lighter. The layer is held still too, so the stretch of a heavy atom's bond to one of its light atoms can be several times too low. The layer serves as the surface. Its atoms stay near their places in the lowest arrangement found in which all touch the slab, and none of the slab's moves by over about 1.8 Å. Each energy is taken against that layer alone. Whatever the equation names is added to the whole layer. Whether such a layer would form, or last at a process's temperature, isn't tested here.", "the_layer_alone_in_rev-vdW-DF2": {"copies_by_their_bonds": {"Si to 1 Ni and 3 Si": 9, "Si to 1 Si": 9}, "contacts_of_bonding_length_between_copies": {"Si–Si": 27}}, "known_errors": ["Against 9 binding energies of H, O and small molecules on Ru, Rh and Ir, derived from measurements, the mean absolute error was 0.33 eV (29% of the mean size) in rev-vdW-DF2, 0.49 (43%) in r²SCAN+rVV10, 0.33 (29%) in optB88-vdW and 0.29 (25%) in RPBE. In rev-vdW-DF2, all of them were too strong. RPBE's error is mostly that of NH₃ and two alkanes, which it binds too weakly or not at all. In rev-vdW-DF2, 7 differences between them of over 0.2 eV (0.61 on average) were 25% off, and 100% had the right sign. So rev-vdW-DF2 missed our pass mark (0.2 eV and 25%, with differences under 50% off and 85% right in sign). Trends between faces are barely tested. No measured case had a halogen, a precursor or a large ligand, or was on Mo or a compound.", "In all 26 whole reactions that were checked against tabulated enthalpies (of metal halides, carbonyls and RuO₄), all four methods put the way from the gaseous precursor to the film too far uphill, by a mean 1.6 to 1.9 eV a molecule (47% to 57% of the mean size). Their spread doesn't show this error, and how it's shared among the steps is unknown.", "That check is of clean faces. Among spectators only two values were checked, water's binding among O on Ru and CO's barrier to burning among O on Rh (with 0.44 of a layer, against the measured 0.5), and the mean absolute error was 0.18 eV (20% of the mean size) in rev-vdW-DF2, 0.33 (37%) in r²SCAN+rVV10, 0.18 (21%) in optB88-vdW and 0.27 (30%) in RPBE. These are too few for a pass.", "A lower arrangement may exist. A fragment that is no step's reactant has seldom had such a start.", "Of 161 random states and tops on covered faces, a search twice as long from another seed found one lower by over 0.1 eV for 29 (18%), by 1.12 eV at most, and only a higher one for 25. It found one for 1 of the 2 that had none.", "In 14 random cases with no spin in the narrower cells, VASP's r²SCAN+rVV10 gave the saddles' heights over their two ends within 0.008 eV of this program's on average (1.0% of their mean size), and 0.04 eV at worst."], "search": "The learned potential PET-MAD relaxed 112 starts, and then 96 changes to the lowest. Another learned potential relaxed the lowest again, with more starts. DFT relaxed 4 of the proposed structures.", "reaction": "Ni(solid) + 4 CH4(g) + 2 NH3(g) → Ni(Me-amd)* + 6.5 H2(g)", "its_energy_eV": {"covered": {"rev-vdW-DF2": 2.7, "r²SCAN+rVV10": 3.12, "optB88-vdW": 2.47, "RPBE": 4.32, "range": "1.85 eV, 59% of their mean size (0.65 eV without RPBE)", "signs": "agree"}, "clean": {"rev-vdW-DF2": 2.36, "r²SCAN+rVV10": 2.81, "optB88-vdW": 2.25, "RPBE": 4.01}}, "rise_from_the_clean_face_eV": {"rev-vdW-DF2": 0.34, "r²SCAN+rVV10": 0.31, "optB88-vdW": 0.23, "RPBE": 0.31, "range": "0.11 eV, 37% of their mean size (0.11 eV without RPBE)", "signs": "agree"}, "in_rev-vdW-DF2": {"bonded": "Ni to 6 Si; N to 1 Si", "bonded_on_the_clean_face": "Ni to 3 Ni and 4 Si; N to 1 Si", "bonds_to_the_slab_Å": {"Ni1–Si(l)": [2.35, 2.35, 2.39, 2.41, 2.52, 2.65], "N12–Si(l)": [1.79]}, "own_bonds_Å": {"Ni1–N6": 1.97, "C2–N6": 1.47, "N6–C7": 1.31, "C7–C8": 1.51, "C7–N12": 1.37, "N12–C13": 1.47}, "bader_charge_e": -0.71, "bader_charges_e": {"Ni1": -0.04, "C2": 0.33, "N6": -1.11, "C7": 1.01, "C8": 0.02, "N12": -1.42, "C13": 0.33}, "work_function_eV": {"the_layer_alone": 4.77, "with_it": 3.31}, "structure_Å": "Ni1 0.00 0.00 3.07; C2 0.82 0.55 5.88; H3 1.75 0.61 5.30; H4 1.02 -0.06 6.77; H5 0.56 1.57 6.19; N6 -0.22 -0.04 5.03; C7 -1.29 -0.53 5.61; C8 -1.51 -0.45 7.10; H9 -1.12 -1.34 7.61; H10 -1.01 0.43 7.52; H11 -2.58 -0.37 7.33; N12 -2.24 -1.15 4.84; C13 -3.39 -1.79 5.49; H14 -3.07 -2.46 6.30; H15 -3.91 -2.41 4.74; H16 -4.11 -1.06 5.87; Si(l) -2.06 -1.12 3.06; Si(l) -1.95 1.04 2.10; Si(l) -0.14 -2.15 2.12; Si(l) 0.06 2.26 1.69; Si(l) 1.88 -0.95 1.68; Si(l) 2.00 1.24 2.66"}, "doubts": ["Some of these results are doubtful; see the notes after them."], "notes_on_the_results": {"doubts": ["Ni(Me-amd)* moves an atom of the slab or the layer by 1.4 Å, so it doesn't simply lie on the face as that was cut."]}, "run_times": ["a search for a fragment's layers with the learned potential PET-MAD (129 atoms): 3,088 s on 16 vCPUs (AMD EPYC).", "anneals by molecular dynamics, and relaxations with a learned potential, and not DFT (126 atoms): 99 s on one shared H100.", "relaxations with a learned potential, and not DFT, 2 runs (126 to 142 atoms): 1 to 16 s each on one shared H100.", "rev-vdW-DF2 relaxation of a slab in our DFT code, 6 runs (126 to 142 atoms): 84 to 685 s each on 16 vCPUs (AMD EPYC, Intel Xeon).", "rev-vdW-DF2 single point on a slab in our DFT code, with a search for lower electronic states, 5 runs (126 to 142 atoms): 61 to 525 s each on 16 vCPUs (AMD EPYC, Intel Xeon).", "a search for a fragment's poses with the learned potential PET-MAD (142 atoms): 2,680 s on 16 vCPUs (Intel Xeon).", "r²SCAN+rVV10 single point on a slab in our DFT code, with a search for lower electronic states, 2 runs (126 to 142 atoms): 227 to 257 s each on 16 vCPUs (AMD EPYC).", "optB88-vdW single point on a slab in our DFT code, with a search for lower electronic states, 2 runs (126 to 142 atoms): 79 to 178 s each on 16 vCPUs (AMD EPYC, Intel Xeon).", "RPBE single point on a slab in our DFT code, with a search for lower electronic states, 2 runs (126 to 142 atoms): 45 to 57 s each on 16 vCPUs (AMD EPYC).", "rev-vdW-DF2 force constants of an adsorbate by finite differences in our DFT code, 3 runs (142 atoms): 717 to 1,254 s each on 16 vCPUs (AMD EPYC, Intel Xeon)."]}